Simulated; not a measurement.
{"formula": "NaDySe2", "space_group": "R-3m", "property": "point defect", "of": {"defect": "As on Se's site"}, "method": {"name": "r²SCAN+rVV10 supercell at one k-point, searched from several starting structures in PBEsol, corrected for its size, and set against HSE06's band edges", "program": "VASP 6.6.1, with our DFT code for the band edges and the permittivity, and pydefect 0.10.1 for the correction", "known_error": "Twenty-four acceptors' levels were 0.26 eV from measured ones on average, and mostly too deep, and localised holes were up to 0.8 eV too deep; formation energies were 0.5 eV off for Schottky and Frenkel pairs, nearly all in halides, and a like calculation of neutral oxygen vacancies was 0.8 eV off."}, "notes": ["Charges from +3 to −1 were calculated, in a supercell of 48 atoms whose images lie 11.0 Å apart. There, at one mean-value k-point, away from Γ, VASP relaxed 19 defect structures with PBEsol, and then, with r²SCAN+rVV10, the best at each charge that the defect held. A relaxation stops, often at its first step in the second functional, once it is predicted to gain under 4 meV more in the first or 8 meV in the second, and that gain is counted. One that runs out of steps may have up to 50 meV left. The size correction (after Kumagai and Oba) uses a static permittivity of 8.8 to 15.2 by axis.", "The remaining notes are on the crystal's structure and ground state.", "Dy is calculated as trivalent, with its 4f electrons held in the core, so their moment and levels are left out. Its PAW file is pslibrary's, regenerated with an added f projector that was set by agreement with VASP.", "The gap in r²SCAN+rVV10 is usually too narrow, but the 4f levels that are left out, above all Pr's and Tb's, can really lie inside a wide gap, and make the real one narrower still."], "caution": "Some of these results are doubtful; see the notes after them.", "structure": {"cell": {"a": 4.103, "c": 20.584}, "sites": [["Na", "3a", 0, 0, 0], ["Dy", "3b", 0, 0, 0.5], ["Se", "6c", 0, 0, 0.2442]], "relaxed_in": "r²SCAN+rVV10", "starting_structure": "a calculated one from the Materials Project"}, "values": {"host_band_gap_eV": 2.62, "stable_charges": [0, -1], "further_charges_may_be_stable": true, "transition_levels": [{"charges": "0/-1", "above_valence_band_eV": 1.03, "below_conduction_band_eV": 1.59, "kind": "hole localised at the defect"}], "formation_energy_with_fermi_level_at_valence_band_top_eV": {"0": 1.14, "-1": 2.17}, "formation_energy_with_fermi_level_in_mid_gap_eV": 0.86, "growth_for_these_energies": {"favours_the_defect": "most", "chemical_potentials_from_elements_at_0_K_eV": {"As": -0.02, "Se": -1.64}, "in_equilibrium_with": ["solid Na₂Se from the Materials Project", "solid DyAs from the Materials Project", "solid Na₃As₇ from the Materials Project"]}, "unpaired_electrons": {"0": 1, "-1": 0}}, "ground_state": {"method": "r²SCAN+rVV10", "program": "our DFT code", "energy_above_hull_meV_per_atom": 0, "magnetic_order_without_4f_moments": "none"}, "notes_on_the_results": {"notes": ["Aligned by the mean electrostatic potential, HSE06's valence-band top lies 0.27 eV below r²SCAN+rVV10's, and its conduction-band bottom 0.16 eV above r²SCAN+rVV10's, whose gap is 2.19 eV with the supercell's settings. The 4f electrons of Dy are held in the core, so any band edge, level or trapping that they would bring is left out. Unless it is said below, a deep level stays put while those edges move, so its depth changes by that edge's shift.", "At the level (0/−1) the hole is localised on a single As (one with 3 Dy and 3 Na neighbours). Its energy is taken from the orbital that it empties, in the distorted cell with that orbital filled, since r²SCAN would spread it out, and moves with the valence-band top from r²SCAN to HSE06. In our tests holes that spread this far over their neighbours came out 0.2 to 0.3 eV too deep in a cell of the usual size. It isn't known whether the defect can turn positive, since no starting structure put a second hole into the first one's distortion.", "At a charge of −1, it has 3 Dy at 2.78 Å and 3 Na at 2.93 Å, where Se had 3 Dy at 2.86 Å and 3 Na at 3.00 Å. At a charge of 0 the defect has the localised hole. 44% of its orbital is on one As, with 21% in all on two Dy and 6% on one Se nearby. The As's 3 bonds to Dy, of 2.78 Å, lengthen by between 0.07 and 0.10 Å, and its 3 bonds to Na, of 2.93 Å, lengthen by between 0.06 and 0.13 Å.", "The following capture's numbers are only for information, and aren't settled, since the carrier is loosely trapped, and in GaN such a one's emission came out 0.8 eV too low. At a charge of 0 the defect can capture an electron from the conduction-band bottom, which frees 1.59 eV. The atoms then move, by 2.9 amu^½ Å in mass-weighted distance, and give 0.46 eV to phonons, so the emission peaks at 1.12 eV. Of that relaxation, 0.19 eV is the correction for the cell's size, mostly for the ions' polarisation beyond it. The motion and its forces are only those within the cell. By the forces that set off that motion, the phonons' mean energy is 19 meV, and so the Huang–Rhys factor is 24. That makes the band 0.22 eV wide at half its height in the cold, and 0.37 eV at 300 K. The two states' parabolas cross 0.68 eV up, which is the classical barrier to capture without light. Any error in HSE06's gap passes into these energies.", "These further numbers aren't settled. A state at a charge of +1 isn't counted, since this method can't put a further, loosely held hole on the same footing as the trapped first one. If it is counted, then by r²SCAN+rVV10's own states, at +3, +2, +1, 0 and −1, without the trapped one, (+1/0) lies 0.36 eV above the valence-band top.", "With the Fermi level less than 0.44 eV below the conduction-band bottom its energy is below zero, so it would form until it had pushed the Fermi level back.", "Only the nearest neighbours are listed, so longer bonds may be left out. HSE06 often makes so wide a gap too narrow, by a few tenths of an eV or, in the widest, by over 2 eV, so levels may lie further from one edge or both than is given, and one just inside the true gap may be missed. The edges' error also passes into the formation energies of charged states, and of those with a shallow or localised carrier."]}, "run_times": {"this_property": ["Our DFT code, r²SCAN single point, 2 runs (4 atoms): 6 s (108 k-points) and 8 s (400 k-points) on 4 vCPUs (AMD EPYC).", "Our DFT code, r²SCAN single point with band energies, 3 runs (4 atoms): from 6 s (108 k-points, bands at 8 k-points) to 7 s (196 k-points, bands at 4 k-points) on 4 vCPUs (AMD EPYC), summing to 20 s.", "Our DFT code, HSE06 single point (4 atoms, 108 k-points): 13 s on 16 vCPUs (AMD EPYC).", "Our DFT code, r²SCAN DFPT Γ-point phonons, permittivity and Born charges with their ground state (4 atoms, 108 k-points, 864-point k-mesh for the field's response in a reduced basis, 1,176-point k-mesh for the sum of the electric susceptibility): 4.5 min on 4 vCPUs (AMD EPYC).", "pydefect, finite-size charge corrections, 28 runs: 2 to 4 s each on 4 vCPUs (AMD EPYC), summing to 81 s.", "Its runs, timed or not, include those on the perfect crystal, and any on an element, but not those behind its hull of competing phases."]}}